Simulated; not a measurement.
{"fragment": "CH3", "formula": "CH3", "covered_by": "F*, 8 in the cell, or 5.1 a nm²", "face": "IrSi(011)", "about": "Part of a network of reactions for the thermal atomic layer deposition of IrSi on itself. The slab was cut from the crystal at rev-vdW-DF2's lattice (a = 5.556, b = 3.295, c = 6.265 Å), and is 7.4 Å thick, with its lowest 50% of atoms held and Si outermost. In rev-vdW-DF2 it had the lowest surface energy, by only 1 to 3%, of 38 endings of 9 low-index faces that aren't polar, each in its smallest cell, at chemical potentials midway between those of the film's equilibria with its two neighbouring solids. In rev-vdW-DF2's tests of this slab with Cl, CO and an adatom, a finer k-mesh than the energies' moved an energy of adsorption by up to 0.03 eV (1.6%), and more held layers by 0.07 eV (4.1%), where the percentages are of those energies' mean size.", "method": "Plane-wave PAW DFT in our DFT code. rev-vdW-DF2 made the structures and vibrations, from starts that learned potentials proposed, and r²SCAN+rVV10, optB88-vdW and RPBE are single points on those structures. optB88-vdW is close kin to rev-vdW-DF2, so their agreement shows little. RPBE has no dispersion, so it binds large fragments too weakly, to the slab and to each other. A star marks what is adsorbed. Energies are electronic, with no zero-point energy unless they say so. PET-MAD ran with D3 dispersion. The slab is Ir48Si48, with its lowest 48 atoms held, in a cell of 1.57 nm² by 22.5 Å, with a dipole correction. Its k-mesh is 2×2 shifted for structures and 2×2 shifted for energies, which are extrapolated from a Gaussian smearing of 0.2 eV. Each energy had a search for lower electronic states. rev-vdW-DF2's also tested for a magnet, and the other methods have spin only where it found one. In a bond or a structure the slab's atoms are marked (s) and the layer's (l), and z is from the slab's highest atom under the layer alone. Atoms count as bonded within 1.22 times the sum of their covalent radii plus 0.1 Å, and hollows of different stacking aren't told apart. Wavenumbers are with the slab held still, so by the reduced mass the stretch of a bond to one of its atoms is too low, by up to about half where that atom is much the lighter. The layer is held still too, so the stretch of a heavy atom's bond to one of its light atoms can be several times too low. The layer's copies are spectators, and whatever the equation names is added to them. Every structure has that same count, which stay whole on the slab but are arranged anew, and its energy is taken against the layer alone, as its own search arranged it, which needn't be the lowest way. What is added can squeeze the spectators into the rest of a small cell, which can cost more than on a wide face at this coverage. Only a metal atom that is added, bare or in a complex, may bond to spectators, and not if one of its ligands is their like. Any other bond to one counts as another species, and so as another step. Whether such a layer would form, or last at a process's temperature, isn't tested here.", "the_layer_alone_in_rev-vdW-DF2": {"copies_by_their_bonds": {"F to 1 Si": 8}}, "known_errors": ["Against 9 binding energies of H, O and small molecules on Ru, Rh and Ir, derived from measurements, the mean absolute error was 0.33 eV (29% of the mean size) in rev-vdW-DF2, 0.49 (43%) in r²SCAN+rVV10, 0.33 (29%) in optB88-vdW and 0.29 (25%) in RPBE. In rev-vdW-DF2, all of them were too strong. RPBE's error is mostly that of NH₃ and two alkanes, which it binds too weakly or not at all. In rev-vdW-DF2, 7 differences between them of over 0.2 eV (0.61 on average) were 25% off, and 100% had the right sign. So rev-vdW-DF2 missed our pass mark (0.2 eV and 25%, with differences under 50% off and 85% right in sign). Trends between faces are barely tested. No measured case had a halogen, a precursor or a large ligand, or was on Mo or a compound.", "That check is of clean faces. Among spectators only two values were checked, water's binding among O on Ru and CO's barrier to burning among O on Rh (with 0.44 of a layer, against the measured 0.5), and the mean absolute error was 0.18 eV (20% of the mean size) in rev-vdW-DF2, 0.33 (37%) in r²SCAN+rVV10, 0.18 (21%) in optB88-vdW and 0.27 (30%) in RPBE. These are too few for a pass.", "A lower arrangement may exist. A fragment that is no step's reactant has seldom had such a start.", "Of 161 random states and tops on covered faces, a search twice as long from another seed found one lower by over 0.1 eV for 29 (18%), by 1.12 eV at most, and only a higher one for 25. It found one for 1 of the 2 that had none.", "In 14 random cases with no spin in the narrower cells, VASP's r²SCAN+rVV10 gave the saddles' heights over their two ends within 0.008 eV of this program's on average (1.0% of their mean size), and 0.04 eV at worst."], "search": "The learned potential PET-MAD relaxed 64 starts, and then 32 changes to the lowest. Some were set aside, as it bonded to a spectator (13 starts); one of the slab's atoms left its site (1 start). Another learned potential relaxed the lowest again. DFT relaxed 2 of the proposed structures.", "reaction": "CH3(g) → CH3*", "its_energy_eV": {"covered": {"rev-vdW-DF2": -2.05, "r²SCAN+rVV10": -2.01, "optB88-vdW": -2.01, "RPBE": -1.36, "range": "0.69 eV, 37% of their mean size (0.04 eV without RPBE)", "signs": "agree"}, "clean": {"rev-vdW-DF2": -2.7, "r²SCAN+rVV10": -2.71, "optB88-vdW": -2.66, "RPBE": -2.3}}, "rise_from_the_clean_face_eV": {"rev-vdW-DF2": 0.65, "r²SCAN+rVV10": 0.7, "optB88-vdW": 0.65, "RPBE": 0.94, "range": "0.29 eV, 39% of their mean size (0.05 eV without RPBE)", "signs": "agree"}, "in_rev-vdW-DF2": {"bonded": "C to 1 Ir", "bonded_on_the_clean_face": "C to 1 Si", "bonds_to_the_slab_Å": {"C1–Ir(s)": [2.18]}, "own_bonds_Å": {"C1–H2": 1.09, "C1–H3": 1.1, "C1–H4": 1.1}, "bader_charge_e": -0.04, "bader_charges_e": {"C1": -0.15, "H2": 0.06, "H3": 0.02, "H4": 0.03}, "work_function_eV": {"the_layer_alone": 6.68, "with_it": 6.53}, "wavenumbers_cm-1": "166 184 285 445 794 816 1225 1394 1416 2918 3023 3076", "to_the_nearest_spectators_Å": ["H2–F(l) 2.34", "H2–F(l) 2.47", "H4–F(l) 2.66"], "structure_Å": "C1 0.00 0.00 1.22; H2 0.64 -0.58 1.89; H3 -1.05 -0.24 1.45; H4 0.17 1.07 1.39; Ir(s) 0.46 -0.46 -0.86; F(l) 0.18 -2.87 1.62; F(l) 3.05 -0.14 1.58; F(l) -1.79 2.85 1.59"}, "run_times": ["a search for a fragment's layers with the learned potential PET-MAD (120 atoms): 2,787 s on 16 vCPUs (AMD EPYC).", "anneals by molecular dynamics, and relaxations with a learned potential, and not DFT (104 atoms): 129 s on one shared H100.", "relaxations with a learned potential, and not DFT, 2 runs (104 to 108 atoms): 1 to 2 s each on one shared H100.", "rev-vdW-DF2 relaxation of a slab in our DFT code, 4 runs (104 to 108 atoms): 115 to 301 s each on 16 vCPUs (AMD EPYC, Intel Xeon).", "rev-vdW-DF2 single point on a slab in our DFT code, with a search for lower electronic states, 3 runs (104 to 108 atoms): 74 to 324 s each on 16 vCPUs (AMD EPYC, Intel Xeon).", "a search for a fragment's poses with the learned potential PET-MAD (100 atoms): 316 s on 16 vCPUs (AMD EPYC).", "a search for a fragment's poses among spectators with the learned potential PET-MAD (108 atoms): 309 s on 16 vCPUs (AMD EPYC).", "r²SCAN+rVV10 single point on a slab in our DFT code, with a search for lower electronic states, 2 runs (104 to 108 atoms): 170 to 489 s each on 16 vCPUs (AMD EPYC, Intel Xeon).", "optB88-vdW single point on a slab in our DFT code, with a search for lower electronic states, 2 runs (104 to 108 atoms): 47 to 64 s each on 16 vCPUs (AMD EPYC, Intel Xeon).", "RPBE single point on a slab in our DFT code, with a search for lower electronic states, 2 runs (104 to 108 atoms): 49 to 54 s each on 16 vCPUs (AMD EPYC, Intel Xeon).", "rev-vdW-DF2 force constants of an adsorbate by finite differences in our DFT code (108 atoms): 1,767 s on 16 vCPUs (Intel Xeon)."]}